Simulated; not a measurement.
{"formula": "NiCr2S4", "space_group": "C2/m", "property": "magnetic ordering temperature, exchange couplings and magnons", "method": {"name": "r²SCAN linear response, with a classical Monte Carlo", "program": "The DFT code and UppASD 6.0.2"}, "notes": ["These values belong to the calculated collinear order, which may well not be the real one, and another order would have others.", "The spins are turned slightly, with all the electrons free to relax, and the energy is mapped on E = −Σ J e·e over pairs of unit vectors, so a positive J favours parallel spins.", "The Curie–Weiss temperature is much rougher than an ordering temperature, and can have the wrong sign where couplings compete.", "A coupling's neighbours are the number of such pairs that an atom of its first site has, on average.", "The remaining notes are on the crystal's structure and ground state.", "A non-collinear magnetic order, of which none was calculated, may be lower.", "r²SCAN's large moments can open a gap in a chalcogenide or pnictide of Fe, Co or Ni that is really a metal, as FeSe is, though a real gap may also be over twice as wide.", "r²SCAN can choose the wrong magnetic order, or give one to a crystal that really has none."], "caution": "Some of these results are doubtful; see the notes after them.", "structure": {"cell": {"a": 12.468, "b": 3.445, "c": 5.898, "beta": 116.99}, "sites": [["Ni", "2a", 0, 0, 0], ["Cr", "4i", 0.262, 0, 0.2817], ["S", "4i", 0.1208, 0, 0.4475], ["S", "4i", 0.3656, 0, 0.0214]], "relaxed_in": "r²SCAN", "starting_structure": "a measured one from the Crystallography Open Database"}, "values": {"neel_temperature_K": 157, "mean_field_temperature_K": 254, "curie_weiss_temperature_K": -269, "model_keeps_the_order": true, "magnon_bandwidth_meV": 70, "fastest_magnon_speed_km_per_s": 26, "mean_spins_with_what_they_induce_μB": {"Ni": 1.69, "Cr": 2.8}, "chief_couplings": [{"pair": "Ni–Cr", "distance_Å": 2.92, "neighbours": 2, "spins": "opposed", "J_meV": -8.0}, {"pair": "Ni–Cr", "distance_Å": 4.28, "neighbours": 4, "spins": "parallel", "J_meV": -4.6}, {"pair": "Ni–Cr", "distance_Å": 4.36, "neighbours": 4, "spins": "opposed", "J_meV": -9.3}, {"pair": "Cr–Cr", "distance_Å": 3.22, "neighbours": 2, "spins": "opposed", "J_meV": -20.5}, {"pair": "Cr–Cr", "distance_Å": 3.44, "neighbours": 2, "spins": "parallel", "J_meV": -0.44}, {"pair": "Cr–Cr", "distance_Å": 3.63, "neighbours": 2, "spins": "parallel", "J_meV": 5.5}, {"pair": "Ni–Ni", "distance_Å": 3.44, "neighbours": 2, "spins": "parallel", "J_meV": -0.16}, {"pair": "Ni–Ni", "distance_Å": 8.1, "neighbours": 4, "spins": "parallel", "J_meV": -4.2}, {"pair": "Ni–Ni", "distance_Å": 8.18, "neighbours": 4, "spins": "opposed", "J_meV": -1.6}]}, "measured": ["The measured Néel temperature is 180 K, by neutron diffraction, on a powder (Powell et al., Journal of Solid State Chemistry, 1997)."], "ground_state": {"method": "r²SCAN", "program": "dft", "energy_above_hull_meV_per_atom": null, "magnetic_order": "antiferromagnetic", "kind_of_order_is_decided_in_this_method": false}, "notes_on_the_results": {"notes": ["In this calculation it is an insulator, with a gap of 0.50 eV. That is judged on a k-mesh, between whose points so narrow a gap may close.", "All of one atom's couplings add up to: Ni +37.6, Cr +73.9 meV. In such a sum each counts as positive where it favours this order. The model fades them out between 7 and 14 Å, and each sum is of the faded ones, though the chief couplings are given whole. Couplings that aren't listed change these sums markedly. In the model, parallel spins lie 71 meV per spin above this order, with the structure held.", "This order isn't quite stable in the model, but cooling it in UppASD finds nothing that is lower by a thousandth of its energy. But the DFT code, with all the couplings that its k-mesh gives and none faded out, warned that the order is unstable. So it is doubtful that the order holds, though the model keeps it.", "The magnons are from linear spin-wave theory without anisotropy. The long waves' speed in the slowest direction couldn't be settled.", "The response is on a k-mesh of 144 points, with a smearing of 0.05 eV.", "With the same couplings, quantum spins that all had one S would have mean-field and Curie–Weiss temperatures (S + 1)/S times as large as these classical ones. But the model's moments differ in size, and if the real spins do too, no such factor holds.", "For Cr, Mn, Fe and Ni, r²SCAN's couplings are usually too strong (judging by Alaei et al., arXiv:2504.15764). Classical spins order too low, which partly hides that in the temperature.", "The remaining notes are on the crystal's structure and ground state.", "The energy above the hull isn't given, since it didn't pass our checks.", "The magnetic order is undecided, since the lowest states are too close to rank with confidence."]}, "run_times": {"this_property": ["r²SCAN single point (14 atoms, 100 k-points, spin-polarised, light settings): 12 s on 16 vCPUs (Intel Xeon).", "r²SCAN single point with exchange couplings (14 atoms, 144 k-points, spin-polarised): 94 s on 16 vCPUs (Intel Xeon).", "UppASD, classical Heisenberg Monte Carlo temperature scan with the model's ground state and spin waves (6 spins and 902 couplings per cell, supercells of some thousands of spins): 2.5 min on 2 vCPUs (AMD EPYC).", "Together these used 33 vCPU-minutes."]}}